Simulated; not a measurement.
{"formula": "Co3GaN", "space_group": "Pm-3m", "property": "plasma frequency and Fermi velocity", "method": {"name": "r²SCAN", "program": "The DFT code and BoltzTraP2 26.3.1", "known_error": "In our tests on 28 metals, its plasma frequencies missed the measured ones by 13% in the median and were mostly too high, most of all in the magnets Fe and FeSn, at 1.7 and 2.6 times the measured."}, "notes": ["BoltzTraP2 interpolated the bands from 146 irreducible k-points. The sums over the Fermi surface are at 300 K, without spin–orbit coupling. The plasma frequency is Drude's, unscreened. All electrons are taken to have one mean free path λ, which isn't calculated. Correlations that make electrons heavier are left out.", "These are the figures of the magnetic order that is given, and can change much with that order.", "The remaining notes are on the crystal's structure and ground state.", "r²SCAN can give a metal moments that are too large, or that the real one lacks, and can choose the wrong order.", "r²SCAN puts the magnetic metals Cr, Fe and Co too low in energy beside many of their compounds, so this crystal's energy above the hull may be too high."], "structure": {"cell": {"a": 3.722}, "sites": [["Co", "3c", 0, 0.5, 0.5], ["Ga", "1a", 0, 0, 0], ["N", "1b", 0.5, 0.5, 0.5]], "relaxed_in": "r²SCAN", "starting_structure": "a calculated one from the Alexandria database"}, "values": {"plasma_frequency_eV": 3.06, "rms_fermi_velocity_1e5_m_per_s": 3.33, "resistivity_times_mean_free_path_1e-16_ohm_m2": 18.7, "spin_polarisation_of_current_percent": 12}, "ground_state": {"method": "r²SCAN", "program": "dft", "energy_above_hull_meV_per_atom": 180, "magnetic_order": "ferromagnetic"}, "notes_on_the_results": {"notes": ["The mean plasma frequency is 2.29 eV for the majority spin and 2.03 eV for the minority spin, which add in squares. In these sums the two spins have 0.09 and 0.25 states per eV and atom, with root-mean-square velocities of 4.85 and 2.58 × 10⁵ m/s. With one relaxation time, the current's spin polarisation is 12%, in favour of the majority spin."]}, "run_times": {"this_property": ["r²SCAN single point with band energies, 3 runs (5 atoms, 13×13×13 k-mesh, spin-polarised): from 13 s (bands at 60 k-points) to 24 s (bands at 320 k-points) on 4 vCPUs (AMD EPYC), summing to 50 s.", "BoltzTraP2, band interpolation and Boltzmann transport, 2 runs (5 atoms, 5 bands): 12 s (60 irreducible k-points) and 13 s (146 irreducible k-points) on 4 vCPUs (AMD EPYC).", "Together these used 5.0 vCPU-minutes."]}}